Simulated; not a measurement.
{"formula": "Sc2GeSe", "space_group": "R-3m", "property": "band gap", "method": {"name": "HSE06, without phonons or spin–orbit coupling", "program": "dft", "known_error": "In our tests HSE06 closed several narrow gaps, of up to 0.3 eV, and an optical one of 0.75 eV. A zero can also be false where the real crystal has a lower symmetry."}, "notes": ["The calculation keeps the crystal's symmetry, so it could miss a gap that needs orbitals or charges to order, or atoms to pair."], "structure": {"cell": {"a": 3.874, "c": 19.297}, "sites": [["Sc", "6c", 0, 0, 0.2547], ["Ge", "3a", 0, 0, 0], ["Se", "3b", 0, 0, 0.5]], "relaxed_in": "r²SCAN", "starting_structure": "a calculated one from the Alexandria database"}, "values": {"band_gap_eV": 0.0}, "ground_state": {"method": "r²SCAN", "program": "dft", "energy_above_hull_meV_per_atom": 2, "band_gap_eV": 0.0, "magnetic_order": "none"}, "run_times": {"this_property": ["HSE06 single point with band energies (4 atoms, 196 k-points, bands at 1 k-point): 21 s on 16 vCPUs (AMD EPYC)."]}}